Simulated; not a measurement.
{"formula": "YPd4CuAl2", "space_group": "R-3m", "property": "relaxed structure and formation energy", "method": {"name": "r²SCAN", "program": "dft", "known_error": "On alloys and other crystals with few anions or none in our tests, it missed measured formation enthalpies by 0.05 eV per atom and volumes by 1.5% on average. Its competing phases and elements may have used any of our builds. Put on one zero, their energies agreed within 0.13 meV per atom in nine of ten, but about one magnetic run in fifty ended in another state."}, "notes": ["A learned potential took the relaxation's first steps, and DFT finished it. No distortion of lower symmetry was looked for, except any that an order of spins or orbitals brings, so the crystal may be unstable against one.", "The hull is built from a list of measured and predicted phases of these elements, in the same method. Most of those were relaxed by a learned potential and then loosely by DFT, which in a few left the potential's cell as it was.", "In our tests the cohesive energies of 22 transition metals missed by 0.4 eV per atom on average, and a compound carries its elements' errors in proportion.", "The states at the Fermi level are averaged over about 0.1 eV.", "A label such as Pd1 counts that element's sites, in the structure's order.", "The formation energy is relative to hcp Y (ferromagnetic in r²SCAN, unlike the real metal; the moments lower that metal by about 40 meV per Y atom), fcc Pd (ferromagnetic in r²SCAN, unlike the real metal; the moments lower that metal by about 10 meV per Pd atom), fcc Cu and fcc Al.", "Our list of phases has no other structure of this formula, so none was compared."], "values": {"formation_energy_eV_per_atom": -0.744, "energy_above_hull_meV_per_atom": 97, "cohesive_energy_eV_per_atom": 4.69, "band_gap_eV": 0.0, "states_at_fermi_level_per_eV_per_atom": 0.49, "unenhanced_sommerfeld_coefficient_mJ_per_K2_per_mol_of_atoms": 1.16, "density_g_per_cm3": 8.07, "volume_Å3_per_atom": 16.27, "magnetic_order": "none", "dimensions_of_bonding": 3, "is_polar": false, "nearest_neighbours_Å": {"Pd–Cu": 2.48, "Pd–Al": 2.59, "Y–Pd": 2.95}, "neighbours": {"Y": "8 Pd (6 at 2.95 and 2 at 3.17 Å) and 6 Al at 3.44 Å", "Pd1": "4 Al (3 at 2.59 and 1 at 2.64 Å), 3 Cu at 2.64 Å, 6 Pd (3 at 2.92 and 3 at 3.09 Å) and 1 Y at 3.17 Å", "Pd2": "1 Cu at 2.48 Å, 3 Al at 2.59 Å, 3 Pd at 2.92 Å and 3 Y at 2.95 Å", "Cu": "8 Pd (2 at 2.48 and 6 at 2.64 Å) and 6 Al at 3.01 Å", "Al": "7 Pd (6 at 2.59 and 1 at 2.64 Å), 3 Cu at 3.01 Å and 3 Y at 3.44 Å"}, "lowest_mixture_of_other_formulas": [{"formula": "YPd5Al2", "space_group": "I4/mmm", "share_of_atoms": 0.5, "formation_energy_eV_per_atom": -0.957, "structure_is_from": "the Materials Project"}, {"formula": "YPd3Al2", "space_group": "P6_3/mmc", "share_of_atoms": 0.188, "formation_energy_eV_per_atom": -0.964, "structure_is_from": "OQMD"}, {"formula": "YPdCu4", "space_group": "F-43m", "share_of_atoms": 0.188, "formation_energy_eV_per_atom": -0.35, "structure_is_by_analogy": true}, {"formula": "PdAl", "space_group": "P2_13", "share_of_atoms": 0.125, "formation_energy_eV_per_atom": -0.926, "structure_is_from": "the Materials Project"}], "energy_above_that_mixture_meV_per_atom": 97}, "structure": {"cell": {"a": 4.279, "c": 24.623}, "sites": [["Y", "3a", 0, 0, 0], ["Pd", "6c", 0, 0, 0.1289], ["Pd", "6c", 0, 0, 0.3992], ["Cu", "3b", 0, 0, 0.5], ["Al", "6c", 0, 0, 0.2362]], "relaxed_in": "r²SCAN", "before_relaxation": {"source": "a calculated one from the Alexandria database", "space_group": "R-3m", "cell": {"a": 4.357, "c": 24.164}, "sites": [["Y", "3a", 0, 0, 0], ["Pd", "6c", 0, 0, 0.1278], ["Pd", "6c", 0, 0, 0.3964], ["Cu", "3b", 0, 0, 0.5], ["Al", "6c", 0, 0, 0.2379]]}}, "notes_on_the_results": {"notes": ["No lower state came from starting with parallel spins."]}, "run_times": {"relaxation_and_ground_state": ["The learned potential PET-MAD, first guess at the structure, which DFT may not use (8 atoms): 11 s on 4 vCPUs (Intel Xeon).", "r²SCAN single point, 5 runs (8 atoms): from 8 s (256 k-points, light settings) to 30 s (722 k-points) on 4 vCPUs (Intel Xeon), summing to 85 s.", "r²SCAN relaxation, 2 runs (8 atoms): 12 s (338 k-points, 8 steps) and 14 s (722 k-points, 5 steps) on 16 vCPUs (Intel Xeon).", "r²SCAN single point with band energies (8 atoms, 392 k-points, bands at 180 k-points): 5 s on 16 vCPUs (AMD EPYC).", "Together these used 15 vCPU-minutes."]}}